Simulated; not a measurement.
{"formula": "Rb2Au(HF2)F4", "space_group": "I4/mmm", "property": "effective masses", "method": {"name": "r²SCAN without spin–orbit coupling or phonons, as the bare bands' conductivity masses, averaged over each edge's carriers at 300 K", "program": "The DFT code and BoltzTraP2 26.3.1"}, "notes": ["A carrier's mass is the harmonic mean over directions.", "The distance to the next band is the least at one k-point, among the states within 0.1 eV of the edge.", "Values are capped at 50 mₑ. A heavier mass is only rough, and the interpolation's noise can make it far too light.", "Coordinates of k are in the reciprocal axes of the conventional cell.", "The remaining notes are on the crystal's structure and ground state.", "In our tests on compounds of Rh, Ir, Pd, Pt or Au with oxygen or a halogen, the gap in r²SCAN was typically 30 to 50% narrower than HSE06's, which may itself be too wide."], "caution": "Some of these results are doubtful; see the notes after them.", "values": {"electron_mass_mₑ": 7.1, "electron_masses_by_direction_mₑ": {"in the ab plane": 4.7, "along c": "over 50"}, "electron_density_of_states_mass_mₑ": 12, "effective_density_of_conduction_states_at_300_K_per_cm3": 9.8e+20, "conduction_bottom_at": "zone-boundary point k = (0.5, 0.5, 0.5)", "distance_to_the_next_conduction_band_eV": 3.37, "hole_mass_mₑ": 1.3, "hole_masses_by_direction_mₑ": {"in the ab plane": "over 50", "along c": 0.45}, "hole_density_of_states_mass_mₑ": 13, "effective_density_of_valence_states_at_300_K_per_cm3": 1.1e+21, "valence_top_at": "zone-boundary point k = (0.5, 0, 0.5)", "distance_to_the_next_valence_band_eV": 0.46}, "structure": {"cell": {"a": 6.406, "c": 7.821}, "sites": [["Rb", "4d", 0, 0.5, 0.25], ["Au", "2a", 0, 0, 0], ["H", "2b", 0, 0, 0.5], ["F", "4e", 0, 0, 0.353], ["F", "8h", 0.2133, 0.2133, 0]], "relaxed_in": "r²SCAN", "starting_structure": "a calculated one from the Alexandria database"}, "ground_state": {"method": "r²SCAN", "program": "dft", "energy_above_hull_meV_per_atom": 43, "magnetic_order": "none"}, "notes_on_the_results": {"notes": ["Electrons, whose edge lies at the zone-boundary point k = (0.5, 0.5, 0.5): 4.74 mₑ in the ab plane and 3600 along c, with a harmonic mean of 7.10. Their density-of-states mass, with all bands and valleys, is 11.5 mₑ. At the edge's own wavevector, the next band lies 4.74 eV higher. Among the states within 0.1 eV of the edge, that vertical distance falls to about 3.37 eV.", "Holes, whose edge lies at the zone-boundary point k = (0.5, 0, 0.5): 240 mₑ in the ab plane and 0.45 along c, with a harmonic mean of 1.33. Their density-of-states mass, with all bands and valleys, is 12.6 mₑ. At the edge's own wavevector, the next band lies 0.69 eV lower. Among the states within 0.1 eV of the edge, that vertical distance falls to about 0.46 eV."], "on_the_method": {"known_error": "We have no test on bands as narrow as its electrons', whose masses depend strongly on the functional, and whose real carriers often hop as small polarons."}}, "run_times": {"this_property": ["r²SCAN single point with band energies (10 atoms, 75 k-points, bands at 40 k-points): 7 s on 4 vCPUs (Intel Xeon).", "r²SCAN single point with band energies, 5 runs (10 atoms, 75 k-points): from 6 s (bands at 256 k-points) to 14 s (bands at 320 k-points) on 16 vCPUs (Intel Xeon), summing to 50 s.", "BoltzTraP2, band interpolation and Boltzmann transport (10 atoms, 3 bands, 757 irreducible k-points): 28 s on 4 vCPUs (AMD EPYC).", "Together these used 16 vCPU-minutes."]}}